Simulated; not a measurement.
{"formula": "SnBi", "space_group": "C2/m", "property": "orbital make-up of the electronic states", "method": {"name": "r²SCAN+rVV10, with Löwdin's projections of the states", "program": "our DFT code", "known_error": "In our tests on 61 crystals, our DFT code and VASP agreed within 0.05 eV on a centre and 1 point on a share nine times in ten, but another choice of orbitals often changes a share by 10 to 60% of itself, and typically moves a centre by 0.1 eV, or by 0.3 for an early metal's d and 0.7 for a metal's p."}, "notes": ["Our DFT code projects the states on free atoms' orbitals, made orthogonal by Löwdin's method, and our own script averages over energy, so counts and shares are approximate.", "A shell's centre is the mean energy of the middle 80% of its filled states, over all its element's atoms, and its marks are the means around their 10% and 90% points. Its count includes its share of the bonds, so a formally empty shell has one too.", "Energies are from the Fermi level, and states are counted down to −17 eV. A shell may have gaps between its marks, so its centre is a mean and needn't be a level. Weight in a distant band can pull a mark far out, and the centre too.", "Densities of states are of both spins, and are converged to about 5%, except beside narrow peaks and in dips. Those at the Fermi level are averaged over about 0.1 eV, so beside a steep edge they take in its tail.", "The rest of the states lies in shells that aren't named, such as most elements' outer s, or in no orbital, as between the atoms.", "These states are calculated without spin–orbit coupling, which would split Bi 6p and Sn 5p."], "caution": "The crystal's structure or ground state is in some doubt; see the notes after the results.", "structure": {"cell": {"a": 12.649, "b": 6.127, "c": 3.229, "beta": 103.63}, "sites": [["Sn", "4i", 0.115, 0, 0.418], ["Bi", "4i", 0.3687, 0, 0.7752]], "relaxed_in": "r²SCAN+rVV10", "starting_structure": "a calculated one from the Alexandria database"}, "values": {"filled_shells": {"Sn 5s": {"electrons_per_atom": 1.6, "centre_eV": -6.87, "lower_mark_eV": -9.8, "upper_mark_eV": -2.4}, "Sn 5p": {"electrons_per_atom": 2.4, "centre_eV": -3.08, "lower_mark_eV": null, "upper_mark_eV": -0.6}, "Bi 6s": {"electrons_per_atom": 1.8, "centre_eV": -10.89, "lower_mark_eV": -12.6, "upper_mark_eV": -5.7}, "Bi 6p": {"electrons_per_atom": 3.1, "centre_eV": -2.8, "lower_mark_eV": -7.2, "upper_mark_eV": -0.7}}, "states_at_the_fermi_level_per_eV_per_atom": 0.47, "mean_states_per_eV_per_atom_in_ranges_from_the_fermi_level": {"−1.5 to 0 eV": 0.54, "−0.3 to 0 eV": 0.48, "0 to 0.3 eV": 0.47, "0 to 1.5 eV": 0.5}, "shares_at_the_fermi_level_percent": {"Bi 6p": 46, "Sn 5p": 39, "Sn 5s": 8, "Bi 6s": 4, "the rest": 3}, "states_at_the_fermi_level_per_eV_per_atom_of_its_element": {"Sn 5s": 0.08, "Sn 5p": 0.37, "Bi 6s": 0.041, "Bi 6p": 0.44}}, "ground_state": {"method": "r²SCAN+rVV10", "program": "our DFT code", "energy_above_hull_meV_per_atom": 90, "magnetic_order": "none"}, "notes_on_the_results": {"notes": ["Part of Sn 5p lies far down, among the s bands, which pull its lower mark down to −9.1 eV, so that isn't given as a value.", "Within 1.5 eV of the Fermi level the density of states, per eV and atom and averaged over about 0.1 eV, is highest (0.66) at the lower end of that range. Within 1.5 eV of the Fermi level it is lowest (0.46) at +0.10 eV.", "The remaining notes are on the crystal's structure and ground state.", "The crystal's relaxation began in space group P-1 with 4 atoms in the primitive cell, and ended within 0.03 Å of the higher symmetry of space group C2/m.", "Another structure of this formula, one built by analogy in space group Fm-3m, lies 22 meV per atom below the crystal."]}, "run_times": {"this_property": ["Our DFT code, r²SCAN+rVV10 single point with density of states (4 atoms, 462 k-points, 2,772-point k-mesh for the density of states): 37 s on 16 vCPUs (Intel Xeon)."]}}